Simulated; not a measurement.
{"formula": "LaMnCuC", "space_group": "P4/nmm", "property": "magnetic ground state among collinear orders", "method": {"name": "r²SCAN", "program": "dft", "known_error": "On metals of V to Ni other than oxides and halides in our tests, it told rightly whether a magnet has a net moment or is an antiferromagnet in 82 of 96, made strong magnets' net moments 14% too large on average, and gave moments to 13 of 22 that have no magnetic order. Its competing phases and elements may have used any of our builds. Put on one zero, their energies agreed within 0.13 meV per atom in nine of ten, but about one magnetic run in fifty ended in another state."}, "notes": ["The moments are spins alone, and a site's is that within a sphere whose radius is about 0.4 of its atom's shortest bond.", "Plain r²SCAN's moments in the antiferromagnetic metals that we tested were about right where the measured ones are large, but 1 to 2 μB too high where those are about 2 μB or less. Plain r²SCAN also gives moments, small or large, to many metals that have no magnetic order."], "caution": "Some of these results are doubtful; see the notes after them.", "structure": {"origin_choice": 2, "cell": {"a": 3.45, "c": 10.577}, "sites": [["La", "2c", 0.25, 0.25, 0.2491], ["Mn", "2a", 0.75, 0.25, 0], ["Cu", "2b", 0.75, 0.25, 0.5], ["C", "2c", 0.25, 0.25, 0.8864]], "relaxed_in": "r²SCAN", "starting_structure": "a calculated one from the Alexandria database"}, "values": {"magnetic_order": "antiferromagnetic", "kind_of_order_is_decided_in_this_method": true, "net_moment_μB_per_formula_unit": 0.0, "site_moments_μB": {"Mn": [2.55, -2.55]}, "list_of_orders": [{"order": "the ground state's order (spins opposed in all of the Mn–Mn pairs at 2.44 Å, none at 3.45 Å and none at 10.58 Å)", "energy_meV_per_magnetic_atom": -97}, {"order": "spins opposed in all of the Mn–Mn pairs at 2.44 Å, none at 3.45 Å and all at 10.58 Å", "energy_meV_per_magnetic_atom": -92}, {"order": "spins opposed in none of the Mn–Mn pairs at 2.44 Å, none at 3.45 Å and all at 10.58 Å (1.9 μB on Mn)", "energy_meV_per_magnetic_atom": -2.4}, {"order": "parallel spins (2.0 μB on Mn)", "energy_meV_per_magnetic_atom": 0}]}, "ground_state": {"method": "r²SCAN", "program": "dft", "energy_above_hull_meV_per_atom": 148}, "notes_on_the_results": {"notes": ["By their coarse meshes of k-points, the list's energies can be several meV off.", "Spins are opposed in all of the Mn–Mn pairs at 2.44 Å and in none at 3.45 Å. The spins form alternating (100) layers, 1.7 Å apart.", "This is the lowest state found from 25 collinear starts. The list's distances and energies, per Mn, are from rougher runs with fewer k-points, on one structure close to the final one. With the two compared states relaxed and with the full k-points, this state lies 27 meV per Mn below parallel spins. The list leaves out further states, from +72 up."]}}